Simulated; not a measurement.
{"formula": "Hg3Al2Se6", "space_group": "R3", "property": "relaxed structure and formation energy", "method": {"name": "r²SCAN+rVV10", "program": "dft"}, "notes": ["A learned potential took the relaxation's first steps, and DFT finished it. No distortion of lower symmetry was looked for, except any that an order of spins or orbitals brings, so the crystal may be unstable against one.", "The values with spin–orbit coupling rest on a further run, with no atom moved. All the others leave it out.", "The hull is built from a list of measured and predicted phases of these elements, in the same method. Most of those were relaxed by a learned potential and then loosely by DFT, which in a few left the potential's cell as it was.", "A label such as Al1 counts that element's sites, in the structure's order.", "The formation energy is relative to solid Hg, fcc Al and trigonal Se.", "Our list of phases has no other structure of this formula, so none was compared.", "Without spin–orbit coupling, a narrow gap in r²SCAN+rVV10 of a compound of Sb, Te, Hg or Tl can be too wide as well as too narrow."], "structure": {"cell": {"a": 7.189, "c": 20.011}, "sites": [["Hg", "9b", 0.0069, 0.2966, 0], ["Al", "3a", 0, 0, 0.1674], ["Al", "3a", 0, 0, 0.5019], ["Se", "3a", 0, 0, 0.2858], ["Se", "3a", 0, 0, 0.6217], ["Se", "3a", 0, 0, 0.9269], ["Se", "9b", 0.0228, 0.333, 0.1308]], "relaxed_in": "r²SCAN+rVV10", "before_relaxation": {"source": "a calculated one, made by putting other elements into a structure from the Materials Project or the Crystallography Open Database and relaxing it with the learned potential PET-OMat", "space_group": "R3", "cell": {"a": 7.357, "c": 20.381}, "sites": [["Hg", "9b", 0.0075, 0.3023, 0], ["Al", "3a", 0, 0, 0.1671], ["Al", "3a", 0, 0, 0.5029], ["Se", "3a", 0, 0, 0.285], ["Se", "3a", 0, 0, 0.6224], ["Se", "3a", 0, 0, 0.9316], ["Se", "9b", 0.0294, 0.3336, 0.1317]]}}, "values": {"formation_energy_eV_per_atom": -0.56, "energy_above_hull_meV_per_atom": 50, "cohesive_energy_eV_per_atom": 2.92, "band_gap_eV": 0.98, "gap_is_direct": true, "least_direct_gap_eV": 0.98, "density_g_per_cm3": 6.28, "volume_Å3_per_atom": 27.14, "magnetic_order": "none", "formation_energy_with_spin_orbit_eV_per_atom": -0.566, "band_gap_with_spin_orbit_eV": 0.88, "least_direct_gap_with_spin_orbit_eV": 0.88, "dimensions_of_bonding": 3, "is_polar": true, "nearest_neighbours_Å": {"Al–Se": 2.37, "Hg–Se": 2.57}, "neighbours": {"Hg": "4 Se at 2.57 to 2.74 Å [HgSe₄ tetrahedron, angles 100 to 129°]", "Al1 and Al2": "4 Se at 2.37 to 2.44 Å [AlSe₄ tetrahedron]", "Se1 and Se2": "1 Al at 2.37 to 2.40 Å and 3 Hg at 2.69 to 2.74 Å", "Se3": "3 Hg at 2.57 Å", "Se4": "2 Al at 2.43 and 2.44 Å and 1 Hg at 2.63 Å"}, "shortest_distances_of_other_pairs_Å": {"Hg–Hg": 3.65, "Hg–Al": 3.96}, "lowest_mixture_of_other_formulas": [{"formula": "HgAl2Se4", "space_group": "I-4", "share_of_atoms": 0.636, "formation_energy_eV_per_atom": -0.813, "structure_is_from": "the Materials Project"}, {"formula": "HgSe", "space_group": "P3_221", "share_of_atoms": 0.364, "formation_energy_eV_per_atom": -0.254, "structure_is_from": "the Materials Project"}], "energy_above_that_mixture_meV_per_atom": 50}, "notes_on_the_results": {"notes": ["Through its 4 Se, Hg shares corners with 6 Hg (Hg–Se–Hg 91 to 110°) and 4 Al. Through its 4 Se, each Al shares corners with 6 Hg and 3 Al (Al–Se–Al 117°).", "The HgSe in the mixture lies 24 meV per atom below its usual form, which is in space group F-43m (COD 9000047).", "No moments survive from a start with parallel spins.", "The band gap is direct, at Γ."], "on_the_method": {"known_error": "On compounds with a large volume per atom in our tests, it missed measured formation enthalpies by 0.06 eV per atom and volumes by 1.7% on average. Its competing phases and elements may have used any of our builds. Put on one zero, their energies agreed within 0.13 meV per atom in nine of ten, but about one magnetic run in fifty ended in another state."}}, "run_times": {"relaxation_and_ground_state": ["The learned potential PET-MAD, first guess at the structure, which DFT may not use (11 atoms): 12 s on 4 vCPUs (AMD EPYC).", "r²SCAN+rVV10 single point, 2 runs (11 atoms, 50 k-points): 17 s and 30 s (spin-polarised) on 4 vCPUs (Intel Xeon).", "r²SCAN+rVV10 single point, 2 runs (11 atoms): 12 s (162 k-points) and 15 s (200 k-points) on 16 vCPUs (Intel Xeon).", "r²SCAN+rVV10 relaxation (11 atoms, 4×4×4 k-mesh, 6 steps): 11 s on 16 vCPUs (Intel Xeon).", "r²SCAN+rVV10 single point with band energies (11 atoms, 98 k-points, bands at 88 k-points): 21 s on 16 vCPUs (Intel Xeon).", "r²SCAN+rVV10 single point with band energies (11 atoms, 98 k-points, bands at 7 k-points): 31 s on 4 vCPUs (Intel Xeon).", "r²SCAN+rVV10+SOC single point with band energies (11 atoms, 50 k-points, bands at 6 k-points): 28 s on 16 vCPUs (Intel Xeon).", "Together these used 29 vCPU-minutes."]}}